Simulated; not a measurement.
{"step": "dmap* → CH3N(CH3)CH2C(CH3)O* + H*", "abbreviations": {"dmap": "1-dimethylamino-2-propoxide, C5H12NO"}, "face": "NiAl(110)", "about": "Part of a network of reactions for the thermal atomic layer deposition of NiAl on itself. The slab was cut from the crystal at rev-vdW-DF2's lattice (a = 2.881 Å), and is 6.2 Å thick, with its lowest 50% of atoms held and Al and Ni outermost. In rev-vdW-DF2 it had the lowest surface energy of 8 endings of 5 low-index faces that aren't polar, each in its smallest cell, at chemical potentials midway between those of the film's equilibria with its two neighbouring solids. In rev-vdW-DF2's tests of this slab with Cl, CO and an adatom, a finer k-mesh than the energies' moved an energy of adsorption by up to 0.02 eV (1.2%), a wider cell (where the site was the same) by 0.01 eV (1.1%), and more held layers by 0.04 eV (2.9%), where the percentages are of those energies' mean size.", "method": "Plane-wave PAW DFT in our DFT code. rev-vdW-DF2 made the structures and vibrations, from starts that learned potentials proposed, and r²SCAN+rVV10, optB88-vdW and RPBE are single points on those structures. optB88-vdW is close kin to rev-vdW-DF2, so their agreement shows little, and RPBE has no dispersion, so it binds large fragments too weakly. A star marks what is adsorbed. Each fragment is alone in its cell on a clean face, where a film that grows is crowded and rough. Energies are electronic, with no zero-point energy unless they say so. The slab is Al32Ni32, with its lowest 32 atoms held, in a cell of 0.94 nm² by 25 Å, with a dipole correction. Its k-mesh is 2×2 shifted for structures and 3×3 for energies, which are extrapolated from a Gaussian smearing of 0.2 eV. Each energy had a search for lower electronic states. rev-vdW-DF2's also tested for a magnet, and the other methods have spin only where it found one. Wavenumbers are with the slab held still, so by the reduced mass the stretch of a bond to one of its atoms is too low, by up to about half where that atom is much the lighter. Reactants and products are each at their lowest found, and apart, from runs that aren't among those timed here. Atoms count as bonded within 1.22 times the sum of their covalent radii plus 0.1 Å, and hollows of different stacking aren't told apart.", "search": "The learned potential PET-MAD began 18 scans and 40 guesses with the bonds half made, and refined the lowest, which it also tried at 24 other places. Another learned potential climbed from 32 copies of the lowest tops. DFT tried 3 of the lowest paths, and a lower one may exist. Moves between sites and conformers are taken to be faster than the step. One calculator jumped between all these structures, which is the likely cause of any warning on its trajectory's energy.", "known_errors": ["Against 15 barriers of small molecules on Ru, Rh, Ir and NiAl, derived from measurements (three are those of functionals that match molecular beams, one of them RPBE), the mean absolute error was 0.41 eV (46% of the mean size) in rev-vdW-DF2, 0.50 (55%) in r²SCAN+rVV10, 0.35 (39%) in optB88-vdW and 0.16 (18%) in RPBE. On average rev-vdW-DF2 put the 7 from the gas 0.56 eV (77%) too low, the 5 splittings on the surface 0.29 eV (31%) too low and the 3 recombinations 0.28 eV (22%) too high. In rev-vdW-DF2, 29 differences between them of over 0.2 eV (0.87 on average) were 58% off, and 86% had the right sign. So rev-vdW-DF2 missed our pass mark (0.2 eV and 25%, with differences under 50% off and 85% right in sign). RPBE met it. Trends between faces are barely tested. No measured case had a halogen, a precursor or a large ligand, or was on Mo or a silicide.", "A random 162 steps were searched again on PET-MAD alone, about three times as hard and from another seed. In rev-vdW-DF2 its top was over 0.1 eV lower (about 14% of a typical barrier) in 24, and that much higher in 11. Only 10 of the lower ones were converged saddles that lead to the products, and those were at most 0.5 eV lower.", "As a test of the program alone, VASP made r²SCAN+rVV10 single points on the same structures for 1099 steps of smaller fragments without spin. Its barriers differed from our DFT code's by a mean 0.004 eV (0.6% of their mean size), and by at most 0.03."], "outcome": "The top is a saddle that was converged on DFT's forces, with a negative curvature along its mode. DFT relaxations from its two sides gave the structures before and after it. Those could stop at 0.05 eV/Å, so either may be a shelf and no true minimum.", "top_above_the_reactants_eV": {"rev-vdW-DF2": 1.2, "r²SCAN+rVV10": 1.2, "optB88-vdW": 1.3, "RPBE": 1.3, "range": "0.10 eV, 8% of their mean size (0.10 eV without RPBE)"}, "reaction_energy_eV": {"rev-vdW-DF2": 0.56, "r²SCAN+rVV10": 0.49, "optB88-vdW": 0.65, "RPBE": 0.83, "range": "0.34 eV, 54% of their mean size (0.16 eV without RPBE)", "signs": "agree"}, "rates": {"about": "By transition-state theory, at kT/h over the highest in free energy of the top and the two sides, with no tunnelling, diffusion or count of equivalent paths. Where two fragments meet, a constant is per site, and is to be multiplied by both coverages. The adsorbate's atoms vibrate harmonically on a rigid slab, with imaginary modes and those under 50 cm⁻¹ raised to that, which understates the entropy of what is loosely bound.", "°C": [200, 300, 400], "forward": {"rev-vdW-DF2_zero_point_change_to_the_top_eV": -0.19, "rev-vdW-DF2_prefactor_over_the_top_at_300_°C_per_s": "3.8e+12", "log10_rate_constant_per_s": {"rev-vdW-DF2": [1.7, 3.6, 5.0], "r²SCAN+rVV10": [1.7, 3.7, 5.1], "optB88-vdW": [0.6, 2.8, 4.3], "RPBE": [0.6, 2.8, 4.3], "range": [1.1, 0.9, 0.8], "range_without_RPBE": [1.1, 0.9, 0.8]}}, "backward": {"rev-vdW-DF2_zero_point_change_to_the_top_eV": 0.0, "rev-vdW-DF2_prefactor_over_the_top_at_300_°C_per_s": "2.5e+13", "log10_rate_constant_per_s": {"rev-vdW-DF2": [6.5, 7.7, 8.6], "r²SCAN+rVV10": [5.8, 7.1, 8.1], "optB88-vdW": [6.5, 7.7, 8.6], "RPBE": [8.3, 9.3, 9.9], "range": [2.5, 2.2, 1.8], "range_without_RPBE": [0.7, 0.6, 0.5]}}}, "in_rev-vdW-DF2": {"apart": {"dmap*": "O to 2 Al and 1 Ni; N to 1 Al", "CH3N(CH3)CH2C(CH3)O*": "C to 1 Ni; O to 2 Al; N to 1 Al", "H*": "H to 1 Al and 2 Ni"}, "along_the_path": {"before": {"eV_against_the_top_on_the_structures_mesh": -0.92, "parting_C5–H6_Å": 1.14, "bonded": "O to 1 Al; N to 1 Al"}, "top": {"eV_against_the_top_on_the_structures_mesh": 0.0, "parting_C5–H6_Å": 1.73, "bonded": "H to 1 Ni; O to 1 Al; N to 1 Al"}, "after": {"eV_against_the_top_on_the_structures_mesh": -0.31, "parting_C5–H6_Å": 2.23, "bonded": "C to 1 Ni; H to 1 Al and 2 Ni; O to 1 Al; N to 1 Al"}}, "at_the_top": {"bonds_to_the_slab_Å": {"H6–Ni(s)": [1.56], "O7–Al(s)": [1.82], "N11–Al(s)": [2.19]}, "own_bonds_Å": {"C1–C5": 1.52, "C5–O7": 1.35, "C5–C8": 1.52, "C8–N11": 1.49, "N11–C12": 1.49, "N11–C16": 1.49}, "bader_charge_e": -1.13, "bader_charges_e": {"C1": 0.01, "C5": 0.54, "O7": -1.31, "C8": 0.3, "N11": -1.09, "C12": 0.27, "C16": 0.27}, "work_function_eV": {"clean": 4.89, "with_it": 3.65}, "d_band_centre_of_the_bonded_atoms_when_clean_eV": -1.53, "largest_move_of_a_slab_atom_Å": 0.23, "wavenumbers_cm-1": "778i 71 82 92 157 174 194 210 241 255 272 310 332 344 383 441 484 525 551 645 813 833 909 926 984 1003 1016 1076 1093 1136 1157 1213 1220 1275 1337 1346 1379 1392 1413 1417 1427 1429 1430 1446 1455 1643 2820 2901 2904 2914 2975 2983 2998 3006 3011 3014 3066", "structure_Å": "C1 0.00 0.00 3.08; H2 0.45 -0.14 4.08; H3 0.44 0.90 2.63; H4 -1.08 0.15 3.20; C5 0.31 -1.23 2.24; H6 -0.22 -0.26 0.90; O7 1.62 -1.37 1.95; C8 -0.36 -2.45 2.87; H9 -0.16 -2.40 3.97; H10 -1.45 -2.37 2.74; N11 0.08 -3.79 2.41; C12 -0.90 -4.77 2.93; H13 -0.96 -4.70 4.03; H14 -0.58 -5.79 2.65; H15 -1.89 -4.58 2.49; C16 1.40 -4.14 3.00; H17 2.17 -3.43 2.67; H18 1.67 -5.15 2.66; H19 1.33 -4.13 4.10; Ni(s) -0.65 -1.42 -0.05; Al(s) 1.99 -1.48 0.17; Al(s) 0.17 -3.84 0.23"}}, "run_times": ["a search for a fragment's poses with the learned potential PET-MAD (83 atoms): 692 s on 16 vCPUs (AMD EPYC).", "a search for a step's saddles with the learned potential PET-MAD (83 atoms): 939 s on 16 vCPUs (AMD EPYC).", "rev-vdW-DF2 search for a saddle and its ends in our DFT code, with the learned potential PET-MAD choosing the steps, 2 runs (83 atoms): 338 to 395 s each on 16 vCPUs (AMD EPYC).", "rev-vdW-DF2 relaxation of a slab in our DFT code (64 atoms): 23 s on 16 vCPUs (AMD EPYC).", "rev-vdW-DF2 single point on a slab in our DFT code, with a search for lower electronic states, 3 runs (64 to 83 atoms): 12 to 288 s each on 16 vCPUs (AMD EPYC).", "r²SCAN+rVV10 single point on a slab in our DFT code, with a search for lower electronic states, 2 runs (64 to 83 atoms): 68 to 118 s each on 16 vCPUs (AMD EPYC).", "optB88-vdW single point on a slab in our DFT code, with a search for lower electronic states, 2 runs (64 to 83 atoms): 25 to 49 s each on 16 vCPUs (AMD EPYC).", "RPBE single point on a slab in our DFT code, with a search for lower electronic states, 2 runs (64 to 83 atoms): 17 to 42 s each on 16 vCPUs (AMD EPYC).", "searches for saddles and their ends with a learned potential, and not DFT (83 atoms): 24 s on one shared H100.", "rev-vdW-DF2 force constants of an adsorbate by finite differences in our DFT code, 4 runs (83 atoms): 341 to 458 s each on 16 vCPUs (AMD EPYC)."]}